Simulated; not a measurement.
{"material": "amorphous Hf₅₀Si₄₀Nb₁₀ oxide", "nominal_atomic_percent": {"Hf": 16.39, "Nb": 3.28, "O": 67.21, "Si": 13.11}, "how_its_cells_were_made": "The learned potential PET-MAD-S 1.6 cooled 6 melts of about 101 atoms (starting temperature 4000 to 4500 K) at 89 to 99 K/ps, with its pressure corrected to DFT's, to 45% of their starting temperature, and then to 300 K in a few ps. VASP, in r²SCAN+rVV10 without spin, then relaxed each glass's atoms and volume at 0 K. Springs kept the hot anions from pairing. So fast a quench leaves more disorder than a real glass has, and the composition may really crystallise or unmix.", "cell": "Number 5 of 6. One cell's values scatter about the glass's.", "atoms_in_the_cell": {"Hf": 17, "Nb": 2, "O": 67, "Si": 14}, "structure": {"method": "A learned potential's quench, last relaxed in r²SCAN+rVV10 by our DFT code.", "cubic_cell_side_angstrom": 10.935, "positions_angstrom": {"Hf": [[5.17, 9.81, 1.22], [7.46, 1.7, 0.3], [4.45, 1.61, 9.48], [1.86, 7.29, 5.61], [8.1, 9.03, 9.67], [0.92, 10.12, 7.98], [4.93, 6.7, 6.15], [6.36, 6.79, 0.85], [5.7, 0.86, 3.71], [3.77, 3.79, 5.02], [5.21, 3.8, 1.56], [7.54, 4.59, 5.57], [7.09, 0.73, 7.15], [4.07, 10.27, 6.53], [10.4, 0.39, 10.37], [10.25, 6.8, 7.49], [10.78, 4.35, 5.25]], "Nb": [[9.3, 7.77, 1.91], [1.68, 2.35, 7.66]], "O": [[6.69, 8.89, 0.4], [10.83, 6.74, 1.91], [2.47, 6.36, 1.84], [3.5, 9.52, 2.31], [0.62, 2.89, 6.19], [3.01, 1.08, 2.29], [10.02, 0.87, 3.71], [9.83, 3.97, 2.16], [5.83, 8.59, 6.9], [2.8, 9.31, 8.51], [3.19, 5.73, 5.43], [9.64, 2.29, 0.12], [7.73, 8.74, 5.1], [2.49, 5.92, 10.22], [9.31, 5.31, 6.37], [3.28, 3.52, 1.32], [2.32, 3.15, 3.79], [6.15, 0.62, 1.57], [0.9, 2.43, 1.63], [1.39, 4.07, 8.53], [7.51, 1.49, 3.9], [1.25, 10.45, 3.56], [8.56, 8.01, 7.64], [5.02, 2.81, 3.47], [1.44, 7.77, 3.79], [6.03, 9.77, 3.23], [5.84, 0.25, 5.66], [4.47, 7.56, 0.56], [5.55, 2.39, 0.04], [7.28, 4.75, 8.54], [8.77, 0.68, 6.08], [3.25, 2.75, 6.56], [2.61, 1.95, 9.33], [10.79, 10.87, 1.31], [7.38, 3.4, 1.57], [9.16, 3.1, 4.97], [3.71, 10.92, 4.52], [7.06, 6.5, 6.24], [9.86, 9.2, 3.02], [10.06, 9.75, 9.08], [3.43, 8.33, 6.14], [0.05, 6.26, 9.18], [0.72, 5.84, 6.42], [5.52, 4.7, 5.52], [2.21, 0.29, 6.88], [5.57, 5.57, 2.21], [5.72, 5.19, 10.62], [7.99, 5.03, 3.69], [0.51, 8.38, 6.86], [1.38, 10.6, 10.03], [7.34, 10.21, 8.36], [8.3, 5.91, 1.22], [7.06, 7.09, 9.7], [5.1, 3.22, 8.5], [7.35, 2.0, 9.11], [4.98, 0.43, 7.98], [7.11, 2.87, 6.77], [5.02, 6.18, 8.12], [0.38, 4.41, 0.01], [0.82, 5.28, 3.78], [9.38, 8.36, 0.26], [5.45, 7.49, 4.36], [7.45, 7.73, 2.66], [4.02, 10.52, 10.58], [8.38, 0.0, 10.72], [0.22, 1.15, 8.38], [2.19, 8.41, 0.04]], "Si": [[6.67, 3.28, 8.3], [10.72, 10.6, 2.88], [1.21, 6.5, 2.82], [7.33, 8.09, 6.55], [2.69, 9.67, 10.1], [8.92, 1.5, 4.7], [8.33, 4.59, 2.19], [2.37, 2.59, 2.27], [10.66, 3.3, 0.95], [6.17, 5.82, 9.16], [2.8, 10.66, 3.19], [2.93, 7.01, 0.43], [6.64, 8.43, 3.91], [1.14, 5.15, 9.71]]}}, "density": {"method": "The volume that VASP's r²SCAN+rVV10 gave after the learned potential's quench.", "known_error": "It was 4% from the measured density (root mean square) in 45 oxide glasses and dense films.", "g_per_cm3": 5.95}, "thermal_conductivity": {"method": "Calculated by the harmonic theory of Allen and Feldman, in r²SCAN+rVV10 without spin, by our plane-wave PAW DFT code. That relaxed the cell's atoms again at its volume, to 0.003 eV/Å, and found its force constants by perturbation theory, at 500 eV and Γ. They were interpolated to 4×4×4 wavevectors, with the long-ranged forces of the Born charges. A mode's diffusivity sums its couplings to the others by the heat flux, and we gave that sum's delta function a Gaussian's standard deviation of 1.3 meV, which is four spacings of the lower half of the modes. The modes have Bose–Einstein statistics, and the structure is frozen at every temperature. Anharmonicity, the long free paths of sound waves, any electrons' heat and a film's interfaces are left out.", "known_error": "It usually reads low, and it failed its check on films. For about 55 bulk oxide glasses at room temperature, it gave a median 0.8 of the measured value, and 0.65 to 1.1 for eight in ten. About a quarter of those were measured as diffusivities, which we multiplied by our own heat capacities. For 19 oxide and nitride films the median was 0.8 too, but that range was 0.5 to 1.6, and it predicted the changes between one laboratory's films no better than assuming none. In–Zn and In–Ga–Zn oxides read 0.45 to 0.75, and no oxide of Hf or Zr could be checked. Other temperatures are nearly unchecked, and the cold values can be much lower still, as Si₃N₄'s was at 100 K.", "at_300_k_w_per_m_k": 0.709, "along_x_y_and_z_at_300_k_w_per_m_k": [0.703, 0.729, 0.696], "by_temperature_w_per_m_k": {"100 K": 0.371, "150 K": 0.499, "200 K": 0.592, "250 K": 0.659, "300 K": 0.709, "400 K": 0.777, "500 K": 0.817, "600 K": 0.843}}, "dielectric_response": {"method": "Perturbation theory in r²SCAN+rVV10 by our DFT code, on a shifted 2×2×2 mesh, with the ions' part from the harmonic modes at Γ. One soft mode can dominate that part in a cell.", "known_error": "These weren't themselves checked against measurements. In 356 oxide cells both constants were a median 2% above those of a method in VASP, whose static constant erred by about 25% against measured oxides. That one was 1.6 to 1.8 times too high for five of nine films with much La or Zr, and only 0.4 to 0.6 of the four highest measured constants, those of Nb₂O₅, SrTa₂O₆, LaLuO₃ and a bismuth borate.", "electronic_dielectric_constant": 3.4, "static_dielectric_constant": 11.7, "mean_born_charges_e": {"Hf": 4.73, "Nb": 5.6, "O": -2.11, "Si": 3.56}}, "run_times": ["r²SCAN+rVV10 relaxation, perturbation theory with a field and Allen–Feldman sums in our DFT code (100 atoms): 632 s on 16 vCPUs (AMD EPYC)."]}